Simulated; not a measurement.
{"formula": "Ca2NiIr3As4", "space_group": "P-4m2", "property": "Bader charges", "method": {"name": "r²SCAN, with Bader's analysis of the density", "program": "our DFT code", "known_error": "In our tests on over 100 crystals, our DFT code's and VASP's mean charges of an element differed by 0.01 e in the median, and by about 0.3 e at most, in perchlorates, where our DFT code's match a calculation with all the electrons."}, "notes": ["Sites are numbered by element in the order of the structure's list, and are given only where an element's atoms differ by 0.05 e or more.", "A Bader charge is not an oxidation state: in a salt it's usually smaller, and in an alloy it also counts how the atoms share the space.", "Our own script averages the atoms' charges, and gives any maximum of the density on a bond between two like atoms of a non-metal or metalloid to those atoms.", "Electrons between the atoms, as in an electride, count as an atom's unless the density has a maximum there.", "The values leave out spin–orbit coupling."], "structure": {"cell": {"a": 4.289, "c": 9.71}, "sites": [["Ca", "2g", 0, 0.5, 0.2532], ["Ni", "1a", 0, 0, 0], ["Ir", "1b", 0.5, 0.5, 0], ["Ir", "2g", 0, 0.5, 0.6202], ["As", "1c", 0.5, 0.5, 0.5], ["As", "1d", 0, 0, 0.5], ["As", "2g", 0, 0.5, 0.8714]], "relaxed_in": "r²SCAN", "starting_structure": "a calculated one from the Alexandria database"}, "values": {"mean_charges_e": {"Ca": 1.43, "Ni": 0.07, "Ir": -0.79, "As": -0.14}, "charges_of_unlike_sites_e": {"Ir1": -0.72, "Ir2": -0.83, "As1": 0.02, "As2": 0.02, "As3": -0.29}, "mean_basin_volumes_Å3": {"Ca": 13.2, "Ni": 14.2, "Ir": 22.1, "As": 17.9}}, "ground_state": {"method": "r²SCAN", "program": "our DFT code", "energy_above_hull_meV_per_atom": 93, "magnetic_order": "none"}, "run_times": {"this_property": ["Our DFT code, r²SCAN single point with Bader charges (10 atoms, 486 k-points): 44 s on 4 vCPUs (Intel Xeon)."]}}